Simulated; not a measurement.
{"material": "amorphous Si₅₅H₃₁N₈O₆ at 1.809 g/cm³", "family": "covalent amorphous films", "design": {"base": "Si", "second": "O", "second_percent": 6, "third": "H", "third_percent": 31, "fourth": "N", "fourth_percent": 8, "packing": 80}, "nominal_atomic_percent": {"H": 31.0, "N": 8.0, "O": 6.0, "Si": 55.0}, "method": "One cell of this glass, which learned potentials quenched from the melt and DFT then relaxed. One cell's values scatter about the glass's. Springs hindered gas molecules from forming while it was hot, and O from bonding to C or H. The density is an input. So fast a quench leaves far more dangling bonds than a real film has, and the composition may really crystallise or unmix. VASP then calculated the cells in r²SCAN+rVV10 at one k-point, without spin. A cell counts as relaxed if no force is over 0.15 eV/Å. A learned potential proposes how the ions follow a strain or a field, and directions in which it slides are pinned. That can leave one cell's modulus a fifth too high. The moduli are Voigt's averages, an upper bound. Neighbours are counted within 0.4 Å of the sum of their covalent radii but not across four-membered rings, and their means are over the atoms other than hydrogen. The mean bond length averages each kind of bond's median, and leaves out bonds to hydrogen. The formation energy is from the elements' crystals and molecules, whose runs had their own cutoff and k-meshes, with no correction. The electrons' responses are plain r²SCAN's. The spectrum is of independent electrons on a finer mesh, with the empty bands raised by HSE06's shift. The index is at 633 nm, from ε∞ in a finite field, with that spectrum's dispersion. A defect's absorption can pull a cell's index below √ε∞.", "check_against_measurements": {"summary": "Against measurements on deposited films, at their measured densities, this method's mean error, and its root-mean-square error in a change, were: Young's modulus 15% high and 31% (9 cases, and 4 with no value); index 31% high and 76% (10 cases, and 7 with no value); dielectric constant κ 4% low and 23% (13 cases, and 1 with no value). Over amorphous materials of all sorts, they were 1% high and 2% for 50 bond lengths, and 1% high and 13% for 53 coordination numbers. The index did no better than predicting no change. No formation energy or thermal conductivity was compared.", "properties": {"Young's modulus": {"bar": "missed, with an error in a change of 31%, against a bar of 22% and 143% for predicting no change", "least_change_taken_as_resolved": "37%"}, "dielectric constant κ": {"bar": "missed, with an error in a change of 23%, against a bar of 15% and 40% for predicting no change", "least_change_taken_as_resolved": "27%"}, "mean bond length": {"bar": "missed, with an error in a change of 2.7% among films, against a bar of 2% and 22% for predicting no change", "least_change_taken_as_resolved": "4%"}, "mean coordination number": {"bar": "missed, with an error in a change of 13% (15% among films), against a bar of 10% and 69% for predicting no change", "least_change_taken_as_resolved": "17%"}}, "failed": {"refractive index": "an error in a change of 76%, against a bar of 3.5% and 18% for predicting no change"}}, "caution": "Some of these results are doubtful; see the notes after them.", "atoms_in_the_cell": {"H": 40, "N": 10, "O": 8, "Si": 71}, "density_g_per_cm3": 1.809, "youngs_modulus_gpa": 45.789, "mean_coordination": 3.73, "mean_bond_length_angstrom": 2.172, "formation_energy_ev_per_atom": -0.253, "pressure_gpa": 0.903, "static_dielectric_constant": 8.026, "refractive_index": 2.634, "bulk_modulus_gpa": 31.495, "shear_modulus_gpa": 18.203, "electronic_dielectric_constant": 6.338, "hse06_gap_between_levels_at_gamma_ev": 0.605, "failures": [], "structure_from_the_learned_potential": {"cubic_cell_side_angstrom": 12.833, "positions_angstrom": {"H": [[11.309, 4.521, 10.194], [8.052, 1.203, 11.319], [6.04, 7.857, 9.817], [8.288, 12.26, 9.23], [10.831, 8.422, 5.768], [10.204, 0.79, 10.111], [9.926, 8.888, 3.368], [9.536, 10.131, 9.777], [12.719, 5.289, 1.024], [7.836, 6.828, 3.822], [7.717, 11.927, 12.202], [11.925, 2.521, 0.079], [12.478, 1.149, 11.324], [11.986, 9.32, 7.694], [9.915, 2.787, 11.537], [8.47, 12.605, 1.946], [1.303, 2.881, 11.93], [9.202, 0.356, 0.126], [9.899, 12.195, 11.879], [6.816, 1.237, 0.922], [11.533, 8.071, 1.737], [2.868, 4.281, 12.23], [7.647, 6.452, 8.132], [10.151, 11.657, 9.604], [7.674, 6.828, 1.074], [8.719, 8.86, 7.392], [7.839, 3.159, 2.635], [0.055, 6.919, 3.632], [3.717, 3.105, 9.568], [11.461, 7.203, 11.39], [10.882, 1.063, 8.106], [10.852, 7.589, 9.11], [9.33, 9.125, 1.038], [4.864, 2.641, 6.835], [1.561, 6.472, 10.956], [2.786, 8.467, 12.301], [7.478, 9.574, 12.187], [10.874, 4.558, 5.748], [6.695, 5.604, 5.681], [5.277, 8.852, 12.776]], "N": [[10.211, 10.795, 10.13], [5.381, 5.949, 3.548], [6.829, 7.216, 1.469], [1.247, 7.918, 1.554], [6.007, 8.718, 3.649], [3.913, 4.388, 1.755], [4.066, 7.154, 1.301], [2.569, 6.296, 3.476], [10.084, 0.147, 12.504], [0.534, 5.128, 1.785]], "O": [[8.452, 1.723, 6.836], [8.719, 2.576, 9.357], [7.448, 4.0, 7.643], [5.872, 6.654, 11.908], [6.364, 1.682, 8.418], [6.617, 5.025, 9.987], [5.419, 4.101, 12.204], [4.009, 5.472, 10.487]], "Si": [[6.56, 7.171, 3.167], [1.831, 11.231, 12.075], [7.333, 2.901, 4.018], [0.196, 10.498, 3.387], [12.31, 3.665, 9.494], [0.842, 12.621, 5.979], [2.824, 8.381, 0.946], [11.137, 3.085, 5.678], [5.497, 5.306, 11.119], [1.709, 0.347, 0.463], [11.733, 2.239, 7.781], [9.109, 1.93, 5.324], [4.592, 5.373, 7.535], [3.689, 1.532, 0.707], [0.845, 11.43, 9.926], [3.826, 7.394, 6.802], [9.158, 9.706, 2.395], [11.758, 11.477, 5.204], [0.386, 2.93, 4.579], [9.665, 12.501, 4.757], [5.893, 12.53, 5.588], [1.119, 9.135, 5.088], [7.031, 10.082, 3.22], [1.815, 12.002, 2.501], [11.912, 9.346, 6.208], [7.759, 11.193, 5.211], [5.471, 10.968, 10.369], [11.878, 7.911, 10.141], [1.855, 0.684, 9.527], [5.715, 1.211, 3.853], [7.751, 2.47, 8.09], [3.64, 2.068, 4.323], [2.427, 10.549, 8.517], [7.144, 11.429, 8.752], [1.107, 1.523, 7.481], [5.027, 8.885, 9.449], [9.711, 11.98, 2.515], [5.709, 11.165, 1.546], [6.717, 10.846, 12.319], [12.677, 9.009, 1.589], [6.764, 5.29, 8.366], [4.156, 3.651, 5.988], [2.895, 8.29, 8.783], [5.516, 7.486, 0.414], [4.43, 10.73, 5.712], [11.771, 10.226, 10.603], [1.139, 6.978, 9.62], [2.994, 3.042, 2.389], [11.278, 12.56, 0.906], [1.063, 6.543, 2.618], [5.737, 0.24, 7.863], [7.621, 9.826, 7.094], [1.663, 0.875, 4.184], [1.186, 4.887, 8.489], [12.652, 1.693, 1.084], [12.485, 10.689, 12.799], [0.713, 3.496, 2.383], [3.978, 5.908, 2.51], [9.271, 1.758, 10.697], [3.542, 10.394, 2.021], [5.404, 9.111, 7.134], [2.853, 7.603, 4.666], [1.744, 3.619, 6.453], [4.014, 3.741, 0.147], [5.933, 4.766, 4.714], [3.362, 4.53, 9.275], [4.362, 9.259, 3.923], [0.617, 2.159, 10.841], [5.642, 0.624, 1.603], [3.9, 12.333, 9.201], [2.198, 10.814, 6.272]]}}, "structure_relaxed_by_dft": {"cubic_cell_side_angstrom": 12.833, "positions_angstrom": {"H": [[11.336, 4.56, 10.157], [8.069, 1.099, 11.252], [6.126, 7.928, 9.823], [8.311, 12.265, 9.196], [10.82, 8.413, 5.744], [10.239, 0.708, 10.051], [9.944, 8.966, 3.388], [9.542, 10.01, 9.791], [0.247, 5.279, 0.794], [7.817, 6.806, 3.875], [7.68, 12.027, 12.224], [11.94, 2.55, 0.052], [12.43, 1.15, 11.296], [11.954, 9.286, 7.704], [9.962, 2.675, 11.532], [8.447, 12.664, 1.944], [1.3, 2.916, 11.902], [9.158, 0.247, 0.067], [9.921, 12.107, 11.843], [6.8, 1.251, 0.904], [11.523, 8.085, 1.814], [2.851, 4.303, 12.168], [7.652, 6.467, 8.085], [10.068, 11.571, 9.599], [7.688, 6.808, 1.11], [8.731, 8.86, 7.382], [7.774, 3.283, 2.703], [0.027, 6.858, 3.656], [3.772, 3.076, 9.484], [11.553, 7.219, 11.451], [10.901, 1.018, 8.082], [10.864, 7.599, 9.192], [9.327, 9.135, 1.039], [4.789, 2.631, 6.915], [1.572, 6.395, 10.944], [2.791, 8.467, 12.323], [7.54, 9.649, 12.169], [10.872, 4.587, 5.823], [6.688, 5.623, 5.726], [5.366, 8.882, 12.827]], "N": [[10.189, 10.714, 10.121], [5.351, 5.93, 3.597], [6.811, 7.13, 1.496], [1.239, 7.927, 1.582], [5.98, 8.713, 3.627], [3.882, 4.417, 1.727], [4.07, 7.187, 1.344], [2.554, 6.301, 3.499], [10.06, 0.075, 12.464], [0.56, 5.134, 1.749]], "O": [[8.444, 1.708, 6.845], [8.752, 2.519, 9.364], [7.46, 3.983, 7.67], [5.786, 6.681, 11.898], [6.365, 1.679, 8.435], [6.625, 5.079, 9.971], [5.385, 4.115, 12.155], [4.022, 5.476, 10.377]], "Si": [[6.548, 7.154, 3.197], [1.856, 11.205, 12.094], [7.306, 2.913, 4.075], [0.193, 10.535, 3.399], [12.305, 3.65, 9.483], [0.822, 12.614, 5.99], [2.815, 8.404, 0.976], [11.123, 3.118, 5.699], [5.482, 5.334, 11.087], [1.682, 0.358, 0.437], [11.731, 2.21, 7.774], [9.111, 1.93, 5.346], [4.616, 5.412, 7.474], [3.659, 1.543, 0.693], [0.847, 11.448, 9.943], [3.826, 7.439, 6.789], [9.138, 9.721, 2.392], [11.739, 11.467, 5.215], [0.349, 2.976, 4.547], [9.667, 12.512, 4.746], [5.905, 12.528, 5.603], [1.106, 9.155, 5.089], [7.017, 10.083, 3.221], [1.812, 12.046, 2.5], [11.896, 9.325, 6.216], [7.767, 11.195, 5.204], [5.48, 10.983, 10.395], [11.926, 7.928, 10.187], [1.841, 0.692, 9.517], [5.743, 1.196, 3.856], [7.765, 2.452, 8.116], [3.664, 2.071, 4.273], [2.414, 10.543, 8.542], [7.158, 11.423, 8.762], [1.117, 1.525, 7.469], [5.058, 8.908, 9.465], [9.682, 12.003, 2.499], [5.699, 11.173, 1.554], [6.735, 10.894, 12.334], [12.664, 9.017, 1.622], [6.781, 5.301, 8.346], [4.078, 3.59, 6.021], [2.924, 8.282, 8.818], [5.52, 7.491, 0.444], [4.42, 10.747, 5.715], [11.778, 10.255, 10.622], [1.163, 6.965, 9.62], [2.978, 3.049, 2.364], [11.263, 12.566, 0.896], [1.044, 6.538, 2.627], [5.746, 0.236, 7.875], [7.637, 9.828, 7.088], [1.646, 0.915, 4.211], [1.196, 4.874, 8.473], [12.641, 1.694, 1.06], [12.485, 10.682, 12.83], [0.697, 3.499, 2.356], [3.961, 5.921, 2.526], [9.311, 1.659, 10.682], [3.525, 10.411, 2.021], [5.406, 9.146, 7.142], [2.836, 7.626, 4.661], [1.691, 3.619, 6.445], [3.988, 3.759, 0.115], [5.895, 4.78, 4.789], [3.378, 4.491, 9.201], [4.336, 9.286, 3.924], [0.605, 2.144, 10.846], [5.623, 0.647, 1.594], [3.898, 12.327, 9.207], [2.198, 10.817, 6.299]]}}, "notes_on_the_results": {"known_limit": "A later test found that the cells of amorphous Si₅₅H₃₁N₈O₆ at 1.809 g/cm³ (a packing of 80) have partly unmixed. On average, Si is 80% of the atoms in a cell's richer half and 33% in the other, where a random mix would give about 62% and 48%. The means over the cells may therefore depend on their size, and needn't be a uniform film's. "}, "run_times": ["melt and quenches on learned NEPs in LAMMPS, and an anneal on PET-MAD-S 1.6, 6 runs (127 to 129 atoms): 2,988 to 9,094 s each on 4 vCPUs (AMD EPYC, Intel Xeon).", "r²SCAN+rVV10 relaxation in VASP, 6 runs (127 to 129 atoms): 603 to 2,187 s each on 16 vCPUs (AMD EPYC, Intel Xeon).", "r²SCAN response to a field in VASP, 4 runs (127 to 129 atoms): 984 to 2,276 s each on 16 vCPUs (AMD EPYC, Intel Xeon).", "r²SCAN+rVV10 force constants in VASP, 4 runs (127 to 129 atoms): 776 to 1,518 s each on 16 vCPUs (AMD EPYC, Intel Xeon).", "r²SCAN+rVV10 elastic constants in VASP, 6 runs (127 to 129 atoms): 1,340 to 2,786 s each on 16 vCPUs (AMD EPYC).", "HSE06 levels in VASP, 4 runs (127 to 129 atoms): 129 to 153 s each on 16 vCPUs (AMD EPYC, Intel Xeon).", "r²SCAN optical spectrum in VASP, 4 runs (127 to 129 atoms): 608 to 882 s each on 16 vCPUs (Intel Xeon).", "r²SCAN response to a field in VASP (again, by damped steps, as the Born charges had missed their sum rule), 2 runs (127 to 129 atoms): 3,590 to 7,255 s each on 16 vCPUs (AMD EPYC, Intel Xeon)."]}